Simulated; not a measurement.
{"formula": "NiAl", "space_group": "Pm-3m", "property": "the elastic constants, and the bulk, shear and Young's moduli", "method": {"name": "small strains, starting from the crystal as relaxed in PBE+D3", "program": "our DFT code", "run_in": "PBE+D3", "as_run": ["Our DFT code strained the relaxed crystal, in PBE+D3."], "in_general": "The cell is strained slightly along each independent direction, its atoms are relaxed, and the elastic constants are read from the stresses, in the ground state's own method and magnetic order. The moduli are Hill's means for a dense polycrystal at 0 K. They say how a perfect crystal gives at first, and nothing of when it yields or breaks. Our DFT code, VASP or ABINIT gives the forces and stresses, and our own scripts fit the constants to them. Outside our DFT code they also relax the atoms, and they correct VASP's stress for its cutoff."}, "notes": ["Our DFT code strained the relaxed crystal, in PBE+D3."], "caution": "Some of these results are doubtful; see the notes after them.", "structure": {"cell": {"a": 2.857}, "sites": [["Ni", "1a", 0, 0, 0], ["Al", "1b", 0.5, 0.5, 0.5]], "relaxed_in": "PBE+D3", "starting_structure": "a measured one from the Crystallography Open Database"}, "values": {"bulk_modulus_in_GPa": 174, "shear_modulus_in_GPa": 82, "Young's_modulus_in_GPa": 212}, "notes_on_the_results": {"notes": ["Elastic constants in GPa (atoms relaxed under strains of about 2%): C₁₁ = 227, C₁₂ = 148, C₄₄ = 132.", "A polycrystal, by Hill's mean: bulk modulus 174 GPa, shear modulus 81.9 GPa, Young's modulus 212 GPa, Poisson's ratio 0.30. The crystal is so anisotropic that the mean is only a rough guide, since Reuss's and Voigt's bounds put the shear modulus between 68.6 and 95.2 GPa."]}, "run_times": {"this_calculation": ["Our DFT code, PBE+D3 relaxation in a fixed cell for the elastic constants, 2 runs (2 atoms, 28×28×28 k-mesh, 1 step): 4 to 10 s each on 16 vCPUs (AMD EPYC)."]}}